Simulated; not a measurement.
{"formula": "HgCd4Se5", "space_group": "R3m", "property": "electronic permittivity and Born charges", "method": {"name": "HSE06 perturbation theory, with the ions held, on the structure from r²SCAN+rVV10", "program": "dft", "known_error": "In our tests of HSE06 on 19 crystals without moments, the electronic permittivity was typically 2% from the measured one, and at worst 35% too low."}, "notes": ["The structure's stability wasn't tested in HSE06.", "The values leave out spin–orbit coupling."], "caution": "Some of these results are doubtful; see the notes after them.", "values": {"electronic_permittivity": null, "refractive_index": null, "principal_refractive_indices": null, "birefringence": null, "reflectance_below_the_gap": null, "electronic_polarisability_Å3_per_formula_unit": null, "electronic_permittivity_tensor": null, "born_charges_e": null}, "structure": {"cell": {"a": 4.322, "c": 52.879}, "sites": [["Hg", "3a", 0, 0, 0], ["Cd", "3a", 0, 0, 0.1997], ["Cd", "3a", 0, 0, 0.4], ["Cd", "3a", 0, 0, 0.5995], ["Cd", "3a", 0, 0, 0.7999], ["Se", "3a", 0, 0, 0.0503], ["Se", "3a", 0, 0, 0.2497], ["Se", "3a", 0, 0, 0.45], ["Se", "3a", 0, 0, 0.6494], ["Se", "3a", 0, 0, 0.8499]], "relaxed_in": "r²SCAN+rVV10", "starting_structure": "a calculated one from the Alexandria database"}, "ground_state": {"method": "r²SCAN+rVV10", "program": "dft", "energy_above_hull_meV_per_atom": 7, "magnetic_order": "none"}, "notes_on_the_results": {"notes": ["The numbers that follow are only as calculated, and are too unsure to count as results. The response to a field didn't converge with the k-points of our usual mesh, and no finer one was run.", "Electronic permittivity ε∞, with the ions held: 6.51 in the plane of a and b and 6.33 along c, with a mean of 6.45. Well below the gap and above the vibrations, the mean gives a refractive index of 2.539, and the birefringence is 0.035, with the lower index for a field along c.", "Born charges in e, as means over directions, with their range over an element's sites: Hg +2.80, Cd +2.25 to +2.30, Se −2.68 to −2.29.", "Where the gap without exact exchange is narrow or closed, as it is here, HSE06's electronic permittivity can be far off.", "The remaining notes are on the crystal's structure and ground state.", "In r²SCAN+rVV10, a gap as narrow as this crystal's is often half the real one, or less."]}, "run_times": {"this_property": ["HSE06 single point (10 atoms, 25 k-points): 27 s on 16 vCPUs (AMD EPYC).", "HSE06 DFPT permittivity and Born charges with their ground state (10 atoms, 25 k-points): 6.6 min on 32 vCPUs (AMD EPYC).", "Together these used 3.6 vCPU-hours."]}}